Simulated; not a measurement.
{"formula": "YNbSi", "space_group": "P4/nmm", "property": "plasma frequency and Fermi velocity", "method": {"name": "r²SCAN", "program": "The DFT code and BoltzTraP2 26.3.1", "known_error": "In our tests on 28 metals, its plasma frequencies missed the measured ones by 13% in the median and were mostly too high, most of all in the magnets Fe and FeSn, at 1.7 and 2.6 times the measured."}, "notes": ["BoltzTraP2 interpolated the bands from 165 irreducible k-points. The sums over the Fermi surface are at 300 K, without spin–orbit coupling. The plasma frequency is Drude's, unscreened. All electrons are taken to have one mean free path λ, which isn't calculated. Correlations that make electrons heavier are left out.", "These are the figures of the magnetic order that is given, and can change much with that order.", "The remaining notes are on the crystal's structure and ground state.", "r²SCAN can give a metal moments that are too large, or that the real one lacks, and can choose the wrong order."], "structure": {"origin_choice": 2, "cell": {"a": 3.997, "c": 7.833}, "sites": [["Y", "2c", 0.25, 0.25, 0.3532], ["Nb", "2a", 0.75, 0.25, 0], ["Si", "2c", 0.25, 0.25, 0.7641]], "relaxed_in": "r²SCAN", "starting_structure": "a calculated one from the Open Quantum Materials Database"}, "values": {"plasma_frequency_eV": 3.59, "rms_fermi_velocity_1e5_m_per_s": 5.41, "resistivity_times_mean_free_path_1e-16_ohm_m2": 22.4, "lowest_plasma_frequency_eV": 2.32, "highest_plasma_frequency_eV": 4.08, "resistivity_times_mean_free_path_along_best_axis_1e-16_ohm_m2": 17.9, "resistivity_times_mean_free_path_along_worst_axis_1e-16_ohm_m2": 44.8, "spin_polarisation_of_current_percent": 24}, "ground_state": {"method": "r²SCAN", "program": "dft", "energy_above_hull_meV_per_atom": 0, "magnetic_order": "ferromagnetic"}, "notes_on_the_results": {"notes": ["The plasma frequency is 4.08 eV in the ab plane and 2.32 along c, with a root mean square of 3.59.", "The resistivity times λ is 17.9 × 10⁻¹⁶ Ω m² in the ab plane and 44.8 along c, with a harmonic mean of 22.4.", "The mean plasma frequency is 2.83 eV for the majority spin and 2.21 eV for the minority spin, which add in squares. In these sums the two spins have 0.23 and 0.12 states per eV and atom, with root-mean-square velocities of 5.27 and 5.68 × 10⁵ m/s. With one relaxation time, the current's spin polarisation is 24%, in favour of the majority spin."]}, "run_times": {"this_property": ["r²SCAN single point with band energies, 3 runs (6 atoms, 784 k-points, spin-polarised): from 8 s (bands at 165 k-points) to 14 s (bands at 320 k-points) on 16 vCPUs (AMD EPYC), summing to 31 s.", "BoltzTraP2, band interpolation and Boltzmann transport, 2 runs (6 atoms, 9 bands): 7 s (72 irreducible k-points) and 10 s (165 irreducible k-points) on 4 vCPUs (Intel Xeon).", "Together these used 9.4 vCPU-minutes."]}}